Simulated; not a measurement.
{"material": "amorphous C₆₁B₃₉ at 3.122 g/cm³", "nominal_atomic_percent": {"B": 39.0, "C": 61.0}, "how_its_cells_were_made": "Learned potentials (NEPs) cooled 6 melts of about 100 atoms (starting temperature 4600 to 5000 K) at 10 to 44 K/ps, at the stated density. Of several coolings of each, the amorphous one of lowest energy was annealed by the learned potential PET-MAD. The amorphous ones were 6 from NEP89. VASP, in r²SCAN+rVV10 without spin, then relaxed each glass's atoms at 0 K. Springs hindered gas molecules from forming while it was hot. The density is an input. So fast a quench leaves far more dangling bonds than a real film has, and the composition may really crystallise or unmix.", "cell": "Number 1 of 6. One cell's values scatter about the glass's.", "atoms_in_the_cell": {"B": 38, "C": 60}, "structure": {"method": "A learned potential's quench, last relaxed in r²SCAN+rVV10 by our DFT code.", "cubic_cell_side_angstrom": 8.443, "positions_angstrom": {"B": [[5.4, 4.96, 4.94], [4.8, 6.73, 7.43], [2.61, 7.31, 1.29], [1.79, 2.09, 2.14], [7.63, 1.23, 5.97], [6.11, 1.73, 3.02], [0.67, 4.44, 1.27], [0.82, 4.79, 8.05], [7.59, 6.48, 5.62], [2.22, 2.54, 8.44], [1.25, 3.29, 4.17], [7.79, 8.18, 5.54], [7.78, 5.16, 4.58], [3.86, 2.91, 3.55], [7.82, 4.72, 2.98], [5.05, 2.96, 2.35], [4.58, 4.58, 0.61], [6.78, 8.42, 1.91], [5.31, 4.47, 3.12], [7.1, 0.47, 7.41], [4.96, 6.53, 2.79], [6.71, 7.39, 4.58], [8.43, 3.5, 7.06], [4.47, 1.5, 2.66], [7.24, 1.71, 1.64], [2.44, 4.48, 2.34], [7.5, 4.09, 0.11], [0.67, 2.05, 6.3], [4.44, 3.07, 6.39], [0.3, 1.12, 4.79], [3.75, 8.43, 3.47], [2.87, 6.35, 7.13], [5.76, 6.6, 5.74], [0.64, 5.66, 5.5], [0.09, 0.34, 1.98], [2.17, 4.0, 6.01], [7.91, 3.39, 1.82], [7.71, 7.44, 2.99]], "C": [[5.2, 1.25, 5.14], [2.32, 0.1, 7.4], [4.12, 2.31, 4.99], [0.23, 1.99, 2.36], [0.93, 4.63, 6.6], [5.45, 5.31, 1.73], [3.59, 2.29, 7.55], [1.57, 6.77, 2.51], [0.62, 5.98, 1.64], [6.95, 3.72, 7.01], [4.53, 4.69, 6.3], [6.67, 4.17, 4.13], [2.39, 3.15, 3.06], [5.16, 7.82, 0.02], [3.29, 1.04, 6.73], [4.69, 0.49, 6.4], [3.04, 4.87, 0.74], [2.66, 0.23, 4.56], [0.39, 7.35, 8.08], [7.69, 6.07, 2.22], [5.04, 5.17, 7.63], [4.68, 1.86, 0.06], [4.27, 8.18, 1.11], [8.41, 2.28, 3.82], [1.98, 3.95, 0.54], [6.87, 6.31, 6.97], [6.43, 2.03, 5.42], [0.77, 7.86, 3.14], [2.06, 5.68, 3.43], [0.6, 0.1, 0.51], [4.51, 5.64, 3.95], [1.87, 2.59, 5.52], [6.54, 5.0, 7.61], [2.55, 6.16, 0.23], [8.36, 1.16, 8.18], [3.91, 7.49, 2.23], [2.9, 1.53, 5.36], [4.46, 7.52, 5.99], [2.56, 1.37, 1.11], [2.06, 0.18, 0.45], [6.7, 2.96, 0.88], [6.46, 7.41, 0.67], [0.74, 2.23, 7.82], [1.36, 7.65, 6.91], [3.47, 7.47, 4.92], [1.21, 8.33, 4.45], [6.51, 6.12, 1.4], [3.18, 6.0, 4.52], [6.94, 2.65, 4.12], [3.15, 5.25, 5.93], [5.98, 2.91, 6.46], [0.97, 6.17, 0.24], [5.29, 0.57, 3.78], [5.23, 3.1, 0.79], [0.78, 7.32, 5.61], [7.35, 7.39, 7.86], [0.84, 4.88, 4.07], [6.05, 7.74, 3.26], [4.03, 1.15, 1.2], [5.49, 0.68, 7.69]]}}, "density": {"method": "It's an input.", "g_per_cm3": 3.12}, "pressure": {"method": "The static pressure at that density, in r²SCAN+rVV10 by our DFT code.", "known_error": "It was within 1.5 GPa of VASP's in 19 films. It depends on the quench, and isn't a prediction of a deposited film's stress.", "caution": "Some of these results are doubtful; see the notes after them.", "gpa": 28.0, "notes_on_the_results": {"caution": ["At this density the quenched network is strongly compressed, so the values below aren't those of a film that is free of stress."]}}, "thermal_conductivity": {"method": "Calculated by the harmonic theory of Allen and Feldman, in r²SCAN+rVV10 without spin, by our plane-wave PAW DFT code. That relaxed the cell's atoms again at its volume, to 0.003 eV/Å, and found its force constants by perturbation theory, at 500 eV and the k-point (¼, ¼, ¼). They were interpolated to 4×4×4 wavevectors. The long-ranged forces of the Born charges are left out in this cell, where the filled and empty levels at that k-point, which may be a defect's, lie within 0.5 eV, and the levels there are smeared by 0.05 eV. A mode's diffusivity sums its couplings to the others by the heat flux, and we gave that sum's delta function a Gaussian's standard deviation of 2.7 meV, which is four spacings of the lower half of the modes. The modes have Bose–Einstein statistics, and the structure is frozen at every temperature. Anharmonicity, the long free paths of sound waves, any electrons' heat and a film's interfaces are left out.", "known_error": "It failed its check, and can read far too low. For 17 films of silicon nitride, silicon and carbon at room temperature, it gave a median 0.7 of the measured value, and 0.4 to 1.0 for eight in ten. It told them apart no better than one constant does. Hydrogenated silicon came out at a third of the measured value, and a bulk diamond-like carbon at under a tenth. Three carbon films read 0.8 to 1.5 at room temperature, and 0.4 to 0.9 at 100 K.", "cautions": ["Some of these results are doubtful; see the notes after them."], "at_300_k_w_per_m_k": 2.1, "along_x_y_and_z_at_300_k_w_per_m_k": [2.1, 2.06, 2.14], "by_temperature_w_per_m_k": {"100 K": 0.462, "150 K": 0.91, "200 K": 1.36, "250 K": 1.76, "300 K": 2.1, "400 K": 2.59, "500 K": 2.91, "600 K": 3.11}, "notes_on_the_results": {"cautions": ["In this cell, halving or doubling the Gaussian changes the value at 300 K by 11%.", "In this cell, halving or doubling the Gaussian changes the value at 100 K by 35%."]}}, "run_times": ["r²SCAN+rVV10 relaxation, perturbation theory and Allen–Feldman sums in our DFT code (98 atoms): 240 s on 16 vCPUs (AMD EPYC)."]}